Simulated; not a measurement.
{"material": "rutile TiO₂ with 1 Lu for Ti and 1 interstitial H in 16 formula units, in the lowest arrangement found, stress-free", "wanted": "its permittivity, soft modes and gap, as a capacitor's dielectric", "series": ["rutile TiO₂ with 1 M for Ti and 1 interstitial H in 16 formula units, in the lowest arrangement found, stress-free: M changes", "rutile TiO₂ with n times 1 Lu for Ti and 1 interstitial H, in the lowest arrangement found, stress-free: the share changes", "rutile TiO₂ with 1 Lu for Ti in 16 formula units, made neutral, in the lowest arrangement found, stress-free: what makes it neutral changes"], "method": "Plane-wave PAW DFT in VASP 6.6.1 (a patched build, r10), at 0 K and without spin, in a neutral periodic cell, Ti₁₅LuHO₃₂. It has a cutoff of 600 eV, mostly the GW potentials, a correction for Pulay stress, and 8 k-points, moved a quarter of a step off Γ. The 4f shell of Lu is held in the core. The learned potential PET-MAD relaxed all 10 distinct arrangements of the added and missing atoms. It then searched for distortions from 214 shaken starts, and PBEsol relaxed its lowest 6 minima and went on from the lowest. The arrangements had two searches, of which the second and longer favoured symmetric ones, and replaced the first only if PBEsol put it 3 meV per formula unit lower. Each functional relaxed the atoms and the lattice itself, and went on downhill wherever a vibration at Γ was unstable, alone or with a strain, whose stiffness was taken from the learned potential. So only distortions with this cell's period were tried. Force constants are by central differences: along all 144 directions in PBEsol, and along the soft and polar ones (23 in r²SCAN+rVV10 and 28 in the LDA) in the others, with PBEsol's between the rest. Optical permittivities and Born charges are by perturbation theory, which VASP doesn't have for meta-GGAs. So each permittivity that is labelled r²SCAN+rVV10 has that functional's structure and forces, but PBEsol's optical part and Born charges on that structure. For fields of 1 MV/cm, the atoms are relaxed at fixed strain under the field's forces on their zero-field Born charges, with the symmetry that the field leaves. Gaps are on a finer mesh through Γ. A hybrid's is for the r²SCAN+rVV10 structure, as PBEsol's gap there plus the hybrid's change from it on a coarse mesh. The dielectric-dependent hybrid is PBE0 with its share of exact exchange set to 1 over PBEsol's mean optical permittivity there.", "definitions": "Permittivities are relative and at fixed strain, for one domain with classical ions at 0 K, and have no part from moving walls, hopping defects or carriers. a, b and c are the conventional axes of the ideal rutile structure, as this cell deforms them. Where it shears them, values along a, b and c are along the three perpendicular directions that lie nearest to them. A mean is a third of the trace. A numerical range is for every force constant being 0.1 eV/Å² stiffer or softer, and a permittivity is given as over a value where a direction that carries a dipole is too flat to resolve. The permittivity between two fields is the change in electric displacement over the change in field, each applied to the relaxed cell. An axis's soft mode is the lowest transverse vibration that gives at least a tenth of the ions' permittivity along it, or else the one that gives most. Where several give about a tenth, a slight change in the forces can change which that is. A negative frequency is an imaginary one. A polar distortion is one that allows a polarisation which the ions on their ideal sites wouldn't, and may be only a dopant's off-centring. Shifts are from the nearest ideal sites, less the anions' mean shift. Their polarisation has no part from the electrons, and includes that of the atoms that move around a dopant or vacancy, which isn't ferroelectricity. Space groups hold within 0.012 Å, and coordinations are Hoppe's effective ones. A cell's framework is the bonds of the cations on Ti's sites, up to 1.3 times each one's mean length. The cell counts as its phase while it keeps most of the ideal framework's bonds, gains few others, and keeps roughly its shape, so it may be tilted, distorted, or rebuilt around a dopant.", "known_errors": ["Against measurements, where the first method is judged by marks that were set beforehand. In these checks alone, a cell with any polar distortion counts as having a 1/ε of 0, since none of the measured crystals is ferroelectric.", "1/ε of rutile, anatase, SnO₂ and GeO₂ at room temperature, in r²SCAN+rVV10, PBEsol and the LDA: 7 values are off by a mean 27%, 31% and 21%, or with signs −23%, −31% and −19% (mark 20%). That misses.", "1/ε of rutile, titanates and BaZrO₃ under 50 K, in r²SCAN+rVV10, PBEsol and the LDA: 6 values are off by a mean 32%, 49% and 31%, or with signs −27%, −49% and −2.7% (mark 20%). That misses.", "1/ε between undoped oxides or their axes, in r²SCAN+rVV10, PBEsol and the LDA: 20 changes are off by 23%, 24% and 26% of their mean size (mark 50%); the sign is right in 20, 20 and 20 of 20 (mark 80%). That passes. Scored again afterwards, with each polar cell's own permittivity: 20 changes are off by 24%, 26% and 26% of their mean size; the sign is right in 20, 19 and 20 of 20.", "1/ε with doping or alloying, in rutile, perovskites and MgO, where Al in rutile has only a sign, in r²SCAN+rVV10, PBEsol and the LDA: 7 changes are off by 132%, 122% and 136% of their mean size (mark 50%); the sign is right in 8, 5 and 7 of 10 (mark 80%). That misses. Scored again afterwards, with each polar cell's own permittivity: 7 changes are off by 62%, 72% and 63% of their mean size; the sign is right in 8, 6 and 7 of 10.", "SrTiO₃'s permittivity between ±1 MV/cm at room temperature, from a fit that is probably extrapolated, and which of two directions in rutile a field lowers more, in r²SCAN+rVV10, PBEsol and the LDA: 1 value is off by 39%, 54% and 17%, or with signs 39%, 54% and 17% (mark 30%); the sign is right in 1, 1 and 1 of 1 (mark 100%). That misses.", "Undoped oxides' soft modes at room temperature, in r²SCAN+rVV10, PBEsol and the LDA: 11 values are off by a mean 17%, 27% and 15%, or with signs −14%, −27% and −9% (mark 15%). That misses.", "Undoped oxides' lattice constants at room temperature, in r²SCAN+rVV10, PBEsol and the LDA: 12 values are off by a mean 0.2%, 0.3% and 1.2%, or with signs −0.2%, −0.3% and −1.2% (mark 0.5%). That passes.", "Undoped oxides' optical permittivity, which for the first method is PBEsol's on its structure, in r²SCAN+rVV10, PBEsol and the LDA: 7 values are off by a mean 15%, 16% and 15%, or with signs 15%, 16% and 15% (mark 10%). That misses.", "Undoped oxides' gaps, mostly optical ones, in HSE06, the dielectric-dependent hybrid, r²SCAN+rVV10, PBEsol and the LDA: 18 values are off by a mean 8%, 6%, 29%, 42% and 40%, or with signs −2.6%, 3.0%, −29%, −42% and −40% (mark 10%); 11 changes are off by 38%, 20%, 38%, 48% and 43% of their mean size (mark 50%); the sign is right in 10, 11, 10, 9 and 10 of 11 (mark 80%). That passes.", "Undoped rutile TiO₂ is much too soft here. Its permittivity in r²SCAN+rVV10 is about 270 along a and 440 along c, against a measured 90 and 167 at room temperature, and 115 and 251 at 4 K (Samara and Peercy). So it probably turns polar too readily with strain or dopants. In PBEsol even the stress-free crystal distorts, by its vibration at (½, ½, ¼), which the real one doesn't.", "A ferroelectric cell's permittivity is that of one frozen domain. So a dopant or strain that makes it more polar can lower it here, and yet raise it at room temperature, by bringing the Curie point nearer. No such permittivity has a check against measurements.", "A finer k-mesh moved a soft mode's force constant by up to 0.1 eV/Å² in rutile, anatase and SrTiO₃, which is about 3% of a permittivity of 100, and 30% of one of 1,000. Equivalent axes can differ by as much. Four cases were repeated whole on finer meshes, which moved their gaps by under 1%.", "In the first 63 repeats in Quantum ESPRESSO, with other potentials, PBEsol's 1/ε differed by a median 3%. Soft crystals differed more: KTaO₃'s permittivity was about 330 here and 2,500 there, and BaO's 109 and 75.", "A doped cell is one arrangement, and not an average over them. So the arrangement, and the cell's shape, can decide the sign of a change, and of a trend with the share.", "The learned potential slightly favours polar forms. Of the first 135 cells that were searched again from another seed, two ended lower, by 1 and 4 meV per formula unit. "], "doubts": ["Some of these results are doubtful; see the notes after them."], "static_permittivity_along_a_b_c": {"r²SCAN+rVV10": [156, 186, 312], "PBEsol": [162, 207, 327], "LDA": [128, 157, 267]}, "mean_static_permittivity": {"r²SCAN+rVV10": 218, "PBEsol": 232, "LDA": 184}, "principal_static_permittivities": {"r²SCAN+rVV10": [149, 189, 315], "PBEsol": [157, 208, 331], "LDA": [127, 157, 268]}, "optical_permittivity_along_a_b_c": {"PBEsol on the r²SCAN+rVV10 structure": [6.84, 6.88, 8.1], "PBEsol": [6.78, 6.82, 8.02], "LDA": [6.93, 7.0, 8.18]}, "along c (the most polarisable axis in PBEsol)": {"static_permittivity's_numerical_range": {"r²SCAN+rVV10": [282, 354], "PBEsol": [295, 369], "LDA": [248, 290]}, "permittivity_between_fields_of_±1_MV_per_cm": {"r²SCAN+rVV10": 256, "PBEsol": 327, "LDA": 223}, "polarisation_gained_in_each_field_uC_per_cm2": {"r²SCAN+rVV10": [17.45, 27.74], "PBEsol": [18.24, 39.56], "LDA": [16.78, 22.61]}, "energy_stored_in_each_field_J_per_cm3": {"r²SCAN+rVV10": [7.75, 10.93], "PBEsol": [7.74, 14.19], "LDA": [7.6, 10.21]}}, "soft_mode_along_a_b_c_per_cm": {"r²SCAN+rVV10": [51, 59, 51], "PBEsol": [49, 56, 62], "LDA": [151, 64, 66]}, "its_share_of_the_ions'_permittivity": {"r²SCAN+rVV10": [0.13, 0.25, 0.15], "PBEsol": [0.13, 0.2, 0.15], "LDA": [0.37, 0.11, 0.14]}, "the_cell's_lowest_and_highest_optical_vibration_per_cm": {"PBEsol": [49, 3260]}, "gap_eV": {"r²SCAN+rVV10": 2.29, "PBEsol": 1.96, "LDA": 1.94, "HSE06": 3.49, "dielectric-dependent hybrid": 3.18}, "dielectric-dependent_hybrid's_share_of_exact_exchange": 0.137, "space_group": {"r²SCAN+rVV10": "P1, whose arrangement is itself polar", "PBEsol": "P1, whose arrangement is itself polar", "LDA": "P1, whose arrangement is itself polar"}, "a_b_c_A": {"r²SCAN+rVV10": [4.58, 4.653, 2.982], "PBEsol": [4.586, 4.662, 2.973], "LDA": [4.53, 4.627, 2.95]}, "angles_deg": {"r²SCAN+rVV10": [90.0, 90.0, 90.8], "PBEsol": [90.0, 90.0, 90.8], "LDA": [90.0, 90.0, 90.7]}, "volume_per_formula_unit_A3": {"r²SCAN+rVV10": 31.77, "PBEsol": 31.78, "LDA": 30.92}, "mean_polar_shift_of_Ti_along_a_b_c_A": {"r²SCAN+rVV10": [-0.021, 0.012, 0.021], "PBEsol": [-0.023, 0.014, 0.037], "LDA": [-0.016, 0.009, 0.015]}, "polarisation_of_the_ions'_shifts_by_formal_charges_uC_per_cm2": {"r²SCAN+rVV10": 6.2, "PBEsol": 8.8, "LDA": 4.7}, "what_explains_them_in_r²SCAN+rVV10": {"by_element": {"Ti": {"mean_bond_A": 1.951, "shortest_bond_A": 1.845, "coordination": 5.8, "largest_shift_A": 0.21, "mean_PBEsol_born_charge_along_a_b_c_e": [5.96, 6.05, 7.32]}, "Lu": {"mean_bond_A": 2.142, "shortest_bond_A": 2.134, "coordination": 6.0, "largest_shift_A": 0.02, "mean_PBEsol_born_charge_along_a_b_c_e": [4.37, 4.47, 4.79]}, "O": {"largest_shift_A": 0.23, "mean_PBEsol_born_charge_along_a_b_c_e": [-2.95, -2.99, -3.6]}, "H": {"mean_bond_A": 0.98, "shortest_bond_A": 0.98, "coordination": 1.0, "largest_shift_A": 0.2, "mean_PBEsol_born_charge_along_a_b_c_e": [0.77, 0.55, 0.45]}}, "framework's_bonds": {"ideal": 96, "lost": 0, "new": 0}, "valence_edge": {"over_the_mean_potential_at_the_oxygen_cores_eV": 122.69, "elements'_shares": {"O": 0.97}}, "conduction_edge": {"over_the_mean_potential_at_the_oxygen_cores_eV": 124.98, "elements'_shares": {"Ti": 0.95, "O": 0.05}}}, "changes": {"from": "rutile TiO₂, stress-free", "1000 over the mean static permittivity": {"r²SCAN+rVV10": 1.5, "PBEsol": 2.2, "LDA": 1.3, "methods_agree_on_the_sign": "yes"}, "the permittivity between fields of ±1 MV/cm along the most polarisable axis": {"r²SCAN+rVV10": -48.0, "PBEsol": -88.0, "LDA": -49.0, "methods_agree_on_the_sign": "yes"}, "the gap, in eV": {"r²SCAN+rVV10": 0.08, "PBEsol": 0.09, "LDA": 0.1, "HSE06": 0.09, "dielectric-dependent hybrid": 0.18, "methods_agree_on_the_sign": "yes"}}, "r²SCAN+rVV10_structure": {"cell_A": [[4.548, 4.621, 5.963], [4.549, 4.622, -5.964], [-4.611, 4.685, -5.963]], "fractional_positions": {"Ti": "0.1305 0.3751 0.0118; 0.0062 0.9935 0.0036; 0.3702 0.1189 0.0016; 0.1280 0.8716 0.5013; 0.0037 0.4901 0.5210; 0.3811 0.6243 0.5145; 0.2669 0.2361 0.5225; 0.5005 0.0093 0.4897; 0.8802 0.1222 0.4955; 0.2468 0.7522 0.9909; 0.6357 0.8702 0.0108; 0.4976 0.4942 0.0001; 0.8513 0.6306 0.9722; 0.7566 0.2366 0.0084; 0.7448 0.7543 0.4906", "Lu": "0.6260 0.3767 0.4993", "O": "0.0980 0.1029 0.4926; 0.2207 0.2723 0.6994; 0.4754 0.0281 0.6949; 0.0366 0.4935 0.2959; 0.0885 0.6019 0.9876; 0.2841 0.2299 0.3063; 0.1561 0.1474 0.0096; 0.3397 0.3517 0.9907; 0.5956 0.0962 0.9988; 0.0278 0.9775 0.8035; 0.2748 0.7289 0.7978; 0.1517 0.6507 0.5066; 0.3427 0.8550 0.4936; 0.5304 0.4747 0.8060; 0.2131 0.7696 0.1933; 0.3861 0.4085 0.5079; 0.5833 0.6234 0.4912; 0.7888 0.2157 0.8240; 0.4574 0.5338 0.1746; 0.6640 0.1316 0.5035; 0.8654 0.3452 0.4879; 0.7165 0.2763 0.1936; 0.9714 0.0209 0.2009; 0.7166 0.7762 0.6913; 0.9622 0.5227 0.6940; 0.5271 0.9787 0.2997; 0.4020 0.9011 0.0018; 0.7766 0.7210 0.3061; 0.6512 0.6519 0.0013; 0.8422 0.8484 0.9943; 0.9057 0.3979 0.0092; 0.9044 0.8987 0.5027", "H": "0.1042 0.5760 0.2772"}}, "notes_on_the_results": {"doubts": ["In PBEsol a field of 1 MV/cm seems to switch the cell to another polarisation or form, which may even lie slightly lower, so the permittivity between the fields includes that jump, and may not be reversible.", "In r²SCAN+rVV10, PBEsol and the LDA the cell is polar, so its permittivity may be a frozen ferroelectric's, and far from that at room temperature."]}, "run_times": ["a search with the learned potential PET-MAD, 2 runs (49 atoms): 315 to 383 s each on 16 vCPUs (AMD EPYC).", "a search with the learned potential PET-MAD, 2 runs (49 atoms): 347 to 516 s each on 32 vCPUs (AMD EPYC).", "PBEsol relaxation in VASP, 12 runs (49 atoms): 279 to 1,299 s each on 32 vCPUs (AMD EPYC, Intel Xeon).", "PBEsol forces on displaced atoms in VASP, 32 runs (49 atoms): 1,237 to 3,037 s each on 32 vCPUs (AMD EPYC, Intel Xeon).", "r²SCAN+rVV10 relaxation in VASP, 4 runs (49 atoms): 807 to 2,147 s each on 32 vCPUs (AMD EPYC, Intel Xeon).", "PBEsol permittivity and Born charges by perturbation theory in VASP, 3 runs (49 atoms): 3,535 to 3,919 s each on 32 vCPUs (AMD EPYC, Intel Xeon).", "r²SCAN+rVV10 forces on displaced atoms in VASP, 17 runs (49 atoms): 1,096 to 2,236 s each on 32 vCPUs (AMD EPYC, Intel Xeon).", "r²SCAN+rVV10 relaxation under constant forces in VASP, 7 runs (49 atoms): 1,751 to 2,850 s each on 32 vCPUs (AMD EPYC, Intel Xeon).", "r²SCAN+rVV10 levels on a fine mesh in VASP (49 atoms): 1,360 s on 32 vCPUs (AMD EPYC).", "PBEsol relaxation under constant forces in VASP, 5 runs (49 atoms): 210 to 1,329 s each on 32 vCPUs (AMD EPYC, Intel Xeon).", "PBEsol levels on a fine mesh in VASP, 3 runs (49 atoms): 791 to 1,021 s each on 32 vCPUs (AMD EPYC, Intel Xeon).", "LDA relaxation in VASP, 2 runs (49 atoms): 479 to 751 s each on 32 vCPUs (AMD EPYC, Intel Xeon).", "LDA forces on displaced atoms in VASP, 10 runs (49 atoms): 362 to 1,902 s each on 32 vCPUs (AMD EPYC, Intel Xeon).", "LDA permittivity and Born charges by perturbation theory in VASP (49 atoms): 4,017 s on 32 vCPUs (AMD EPYC).", "LDA relaxation under constant forces in VASP, 2 runs (49 atoms): 719 to 1,182 s each on 32 vCPUs (AMD EPYC, Intel Xeon).", "LDA levels on a fine mesh in VASP (49 atoms): 840 s on 32 vCPUs (AMD EPYC).", "HSE06 single point in VASP, 2 runs (49 atoms): 1,306 to 1,748 s each on 32 vCPUs (AMD EPYC).", "dielectric-dependent hybrid single point in VASP (49 atoms): 2,220 s on 32 vCPUs (AMD EPYC)."]}